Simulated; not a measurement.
{"formula": "RhSbAs", "space_group": "P2_1/c", "property": "electric field gradients and quadrupole couplings", "method": {"name": "r²SCAN", "program": "dft", "known_error": "In our tests on 74 crystals, 83 quadrupole couplings of various elements lay typically 10% from the measured ones, and within 25% four times in five, though small ones can be far off."}, "notes": ["The gradients are for atoms at rest. Vzz is the tensor's principal value of largest size. A coupling is the size of eQVzz/h, for the isotope's tabulated quadrupole moment Q (Stone, IAEA, INDC(NDS)-0833, 2021).", "Spin–orbit coupling is left out, which can move the gradients at and beside Sb. In our tests it moved some heavy elements' by next to nothing, and Bi's in Bi₂Se₃ by over half."], "caution": "Some of these results are doubtful; see the notes after them.", "structure": {"cell": {"a": 6.384, "b": 6.352, "c": 6.433, "beta": 114.83}, "sites": [["Rh", "4e", 0.2152, 0.008, 0.2062], ["Sb", "4e", 0.3445, 0.6285, 0.134], ["As", "4e", 0.1524, 0.1368, 0.8252]], "relaxed_in": "r²SCAN", "starting_structure": "a calculated one from the Materials Project"}, "values": {"sites": {"Rh": {"Vzz_1e21_V_per_m2": -5.38, "asymmetry": 0.8}, "Sb": {"Vzz_1e21_V_per_m2": -11.7, "asymmetry": 0.96, "isotope": "121Sb", "quadrupole_coupling_size_MHz": 154, "highest_NQR_line_MHz": 40.9}, "As": {"Vzz_1e21_V_per_m2": -13.6, "asymmetry": 0.73, "Vzz_axis": "at 37° to its shortest bond (to Rh)", "isotope": "75As", "quadrupole_coupling_size_MHz": 102, "highest_NQR_line_MHz": 55.5}}}, "ground_state": {"method": "r²SCAN", "program": "dft", "energy_above_hull_meV_per_atom": 0, "magnetic_order": "none"}, "notes_on_the_results": {"notes": ["By Löwdin's projections, As's p orbital along the axis of Vzz holds 1.27 electrons, and the two across it 1.09 each on average. These counts move charge from anions to cations, so they compare only between sites with like neighbours, and to about 0.03 electron. In our tests an imbalance of under 0.2 electron followed the gradient poorly.", "Where the asymmetry is near 1, Vzz's sign and axis say little.", "The remaining notes are on the crystal's structure and ground state.", "In r²SCAN, a gap as narrow as this crystal's is often half the real one, or less."]}, "run_times": {"this_property": ["r²SCAN single point with electric field gradients (12 atoms, 180 k-points): 26 s on 4 vCPUs (AMD EPYC).", "r²SCAN single point (12 atoms, 180 k-points): 39 s on 4 vCPUs (AMD EPYC).", "Together these used 4.3 vCPU-minutes."]}}